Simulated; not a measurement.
{"material": "amorphous SiO₂/largely crystalline HfO₂ with an oxide layer of 50% U and 50% Zr", "family": "dipole layers between amorphous silica and largely crystalline hafnia", "design": {"dopant": "U", "codopant": "Zr", "share": 50}, "added_cations_1e14_per_cm2": {"U": 3.63, "Zr": 3.63}, "method": "Learned potentials made this structure. NEP89 quenched the two films, and PET-MAD relaxed them, and then, with every mass set to 25 u, melted the middle of the stack at 5000 K, held it at 3200 K for 4.5 ps, cooled it to 1400 K in 9 ps and then to 100 K, and relaxed it. r²SCAN at 500 eV (PAW, Γ point, dipole correction) then relaxed it for up to 12 steps, towards 0.12 eV/Å. Atoms tagged 0 stayed where the potentials put them, and those tagged 2 moved as one body. The undoped stacks' and crystalline oxides' values were calculated beforehand in the DFT code, with the same PAW files. A threshold shift is the vacuum step of a blank, which is the same stack with a layer of HfO₂, less this stack's.", "check_against_measurements": "This method missed its check: for six elements, differences between mean shifts were 0.32 V off, where 0.25 was allowed and predicting no change gives 0.44. That supports a large change's direction, and not its size. The other quantities are unchecked. No measured shift was compared for U. No measured shift was compared for Zr.", "limits": "There is no silicon channel, gate metal or fixed charge, and the layer was put at the interface by hand. The potentials have no explicit long-range electrostatics. PET-MAD's energies favour large dipoles more than r²SCAN's do, so it probably exaggerates differences between layers. The slab's free faces can set its gap. The melt's height is fixed by an assumed volume for each oxide, which the added thickness mostly repeats.", "note": "This is one small glass. Its step scatters from glass to glass by 0.6 to 1.2 V, depending on the layer, so only the mean of many is a prediction. A state's shares are as the DFT code divides it among the atoms, and another division would give other shares.", "zero_of_the_shifts": "The blank only adds HfO₂ to HfO₂, which should shift nothing, yet its vacuum step lies 0.26 ± 0.05 V from that of the stack with no layer, for an unknown cause. So the zero of these shifts is unsure by about that much, and those from the blank were mostly more negative than the measured ones. This layer's mean shift is negative from the blank and positive from the stack with no layer, so the calculation doesn't show which way it moves a threshold.", "threshold_shift_of_all_cells_V": {"mean": -0.184, "standard_error": 0.067, "cells": 123, "mean_from_the_stack_with_no_layer": 0.084}, "r2SCAN": {"vacuum_step_hafnia_less_silica_eV": -1.498, "slab_gap_eV": 1.78, "highest_filled_state_shares": {"O": 0.85, "Si": 0.01, "Hf": 0.01, "U": 0.13, "Zr": 0.01}, "lowest_empty_state_shares": {"O": 0.1, "Si": 0.0, "Hf": 0.0, "U": 0.9, "Zr": 0.0}, "threshold_shift_V": 0.222, "largest_force_left_eV_per_angstrom": 0.077, "dopants": {"U": {"effective_coordination_number": 4.92, "oxygen_bond_angstrom": 2.024, "share_of_its_oxygens_on_Si": 0.26, "share_of_its_oxygens_on_Hf": 0.26}, "Zr": {"effective_coordination_number": 5.17, "oxygen_bond_angstrom": 2.075, "share_of_its_oxygens_on_Si": 0.19, "share_of_its_oxygens_on_Hf": 0.43}}, "Si_O_Si_bridges": 43, "oxygens_on_one_Si": 10, "O_O_bonds": 0}, "structure_from_the_learned_potentials": {"cell_angstrom": [10.5, 10.5, 30.0], "elements": "O O O O O O Si O Si Si Si O O O O O Si Si Si O O O O O O Si Si Si O O O Si O O O O Si O O O O Si O O O O Si Si O O Si Si O O Si O O O O O Si Si Si Si O O O Si O O O Si O O Hf O O Hf Hf Hf O O O Hf O O O O Hf O O O Hf O O Hf O O O O Hf O Hf O O Hf O O O O O O Hf Hf Hf O Hf Hf O O O Hf Hf O Hf O O O Hf O Hf O O O O O O O O Hf Hf O O Hf U Zr O O O O O U O O O U O Zr Zr O O O U O Zr O O O O O O O", "tags": "0100011001001011101011011001110111101000011011110111000011000001101010102222111211211221221221212221112212222111221111111222111212112121212222111111111111111111111111111111", "positions_angstrom": [[2.609, 7.785, 8.326], [5.821, 7.677, 11.256], [5.663, 5.964, 8.543], [4.306, 8.141, 6.378], [8.296, 1.01, 6.215], [8.342, 8.773, 11.692], [9.09, 3.642, 11.612], [8.242, 5.737, 7.538], [5.286, 4.387, 8.477], [8.787, 5.813, 13.53], [10.488, 8.053, 6.492], [6.395, 3.799, 7.468], [1.903, 2.048, 19.007], [2.153, 3.563, 5.758], [5.375, 3.834, 10.008], [1.443, 9.923, 9.22], [1.857, 4.977, 11.74], [8.825, 5.439, 6.052], [1.287, 8.313, 9.093], [3.838, 4.085, 7.815], [1.719, 3.713, 12.734], [1.38, 6.308, 12.618], [0.274, 1.742, 6.048], [5.408, 2.439, 12.31], [5.23, 0.623, 10.537], [6.728, 1.001, 6.545], [0.624, 3.317, 6.292], [5.958, 0.969, 11.949], [7.803, 6.853, 9.847], [9.821, 2.569, 12.591], [6.477, 1.127, 8.173], [5.972, 0.05, 9.248], [9.867, 6.722, 14.317], [7.384, 9.849, 9.657], [3.364, 5.461, 11.348], [6.797, 8.0, 7.562], [0.529, 3.46, 9.44], [1.538, 8.068, 5.974], [9.853, 0.628, 8.242], [2.889, 5.972, 6.303], [6.051, 10.086, 6.121], [1.484, 7.898, 12.121], [1.108, 1.966, 9.738], [4.785, 4.361, 5.398], [5.679, 10.395, 13.069], [1.289, 4.622, 10.265], [0.587, 2.876, 13.606], [0.343, 0.56, 9.508], [9.567, 6.902, 5.754], [7.675, 6.595, 12.658], [8.333, 10.197, 10.942], [7.434, 7.478, 11.319], [9.976, 4.324, 5.722], [4.895, 9.647, 8.443], [7.15, 6.618, 8.355], [6.222, 2.207, 5.561], [8.137, 4.886, 14.702], [0.988, 7.783, 10.58], [7.487, 4.775, 5.289], [0.604, 3.731, 7.847], [3.409, 4.463, 6.281], [5.507, 8.925, 7.124], [6.265, 3.812, 5.847], [5.91, 3.77, 11.548], [3.112, 8.18, 12.077], [0.049, 7.833, 8.144], [9.529, 3.485, 10.055], [2.859, 7.511, 6.743], [5.53, 4.999, 12.544], [9.984, 9.557, 6.143], [9.859, 0.148, 10.716], [9.77, 0.587, 6.636], [8.795, 3.583, 22.697], [1.802, 8.834, 22.704], [7.046, 10.247, 23.182], [3.546, 1.188, 24.711], [7.074, 0.964, 17.889], [3.495, 0.821, 19.395], [1.812, 3.417, 20.58], [5.297, 2.335, 24.285], [4.933, 4.226, 16.057], [8.985, 4.606, 19.117], [3.551, 8.879, 24.662], [0.215, 0.857, 19.169], [0.207, 3.86, 14.875], [1.799, 6.112, 22.894], [7.048, 6.438, 24.706], [3.376, 7.496, 20.691], [7.047, 4.997, 23.181], [1.798, 3.584, 22.7], [10.485, 7.446, 20.835], [5.3, 3.581, 22.698], [3.547, 10.247, 23.186], [8.534, 7.145, 19.242], [8.797, 8.832, 22.7], [7.108, 5.67, 18.931], [0.049, 6.438, 24.709], [5.296, 0.86, 22.897], [7.048, 1.189, 24.707], [7.868, 2.244, 15.785], [0.025, 5.993, 19.309], [7.067, 4.813, 20.963], [8.796, 2.335, 24.282], [3.549, 3.63, 24.656], [5.648, 6.994, 19.693], [1.8, 7.583, 24.286], [1.798, 0.862, 22.896], [0.047, 1.19, 24.709], [3.549, 6.436, 24.707], [10.412, 2.234, 20.584], [3.321, 9.932, 14.245], [3.583, 4.675, 21.088], [0.048, 10.249, 23.185], [3.548, 4.997, 23.18], [8.872, 8.779, 20.417], [4.309, 8.369, 16.314], [5.361, 3.222, 20.546], [3.724, 5.921, 19.471], [7.114, 2.249, 20.539], [0.094, 4.754, 21.074], [3.244, 6.024, 14.696], [5.298, 7.584, 24.282], [1.798, 2.335, 24.284], [0.047, 8.88, 24.66], [5.137, 8.738, 20.481], [3.538, 10.058, 21.094], [9.791, 1.852, 17.648], [8.798, 0.859, 22.894], [1.65, 8.596, 20.612], [5.296, 8.832, 22.698], [8.974, 3.903, 16.226], [7.018, 9.494, 20.885], [5.298, 6.109, 22.892], [9.574, 5.027, 12.314], [7.045, 8.88, 24.657], [5.36, 7.623, 14.091], [7.048, 3.631, 24.658], [3.596, 2.192, 20.907], [0.045, 3.631, 24.656], [0.047, 4.999, 23.182], [8.798, 7.584, 24.285], [8.798, 6.111, 22.894], [0.031, 10.042, 21.007], [8.716, 3.384, 20.667], [4.448, 6.732, 12.539], [0.903, 6.122, 15.351], [1.102, 1.452, 14.12], [7.579, 0.91, 11.708], [3.401, 6.433, 17.553], [1.432, 7.946, 15.869], [0.848, 8.937, 13.126], [8.43, 0.385, 16.783], [4.93, 2.063, 18.711], [4.39, 9.535, 18.766], [6.887, 9.652, 15.702], [5.086, 9.862, 14.988], [10.369, 5.495, 16.974], [5.905, 2.672, 16.984], [2.596, 8.634, 17.465], [5.099, 1.269, 15.809], [1.84, 4.915, 19.236], [1.807, 9.995, 19.111], [4.8, 6.236, 15.965], [7.504, 3.69, 11.536], [1.287, 10.09, 14.789], [6.312, 6.532, 17.109], [9.793, 10.213, 15.651], [1.404, 7.524, 18.799], [7.345, 4.168, 17.408], [2.144, 10.346, 16.597], [9.261, 9.912, 18.743], [5.245, 4.579, 19.021]]}, "structure_after_r2SCAN": {"cell_angstrom": [10.5, 10.5, 30.0], "elements": "O O O O O O Si O Si Si Si O O O O O Si Si Si O O O O O O Si Si Si O O O Si O O O O Si O O O O Si O O O O Si Si O O Si Si O O Si O O O O O Si Si Si Si O O O Si O O O Si O O Hf O O Hf Hf Hf O O O Hf O O O O Hf O O O Hf O O Hf O O O O Hf O Hf O O Hf O O O O O O Hf Hf Hf O Hf Hf O O O Hf Hf O Hf O O O Hf O Hf O O O O O O O O Hf Hf O O Hf U Zr O O O O O U O O O U O Zr Zr O O O U O Zr O O O O O O O", "tags": "0100011001001011101011011001110111101000011011110111000011000001101010102222111211211221221221212221112212222111221111111222111212112121212222111111111111111111111111111111", "positions_angstrom": [[2.609, 7.785, 8.326], [5.82, 7.578, 11.229], [5.663, 5.964, 8.543], [4.306, 8.141, 6.378], [8.296, 1.01, 6.215], [8.295, 8.732, 11.711], [9.089, 3.543, 11.631], [8.242, 5.737, 7.538], [5.286, 4.387, 8.477], [8.797, 5.706, 13.542], [10.488, 8.053, 6.492], [6.395, 3.799, 7.468], [1.73, 1.909, 18.775], [2.153, 3.563, 5.758], [5.407, 3.815, 10.003], [1.453, 9.908, 9.226], [1.81, 4.905, 11.694], [8.825, 5.439, 6.052], [1.279, 8.306, 9.077], [3.838, 4.085, 7.815], [1.703, 3.665, 12.712], [1.415, 6.273, 12.547], [0.274, 1.742, 6.048], [5.407, 2.402, 12.322], [5.234, 0.641, 10.512], [6.728, 1.001, 6.545], [0.624, 3.317, 6.292], [5.964, 0.943, 11.925], [7.817, 6.817, 9.846], [9.826, 2.474, 12.614], [6.477, 1.127, 8.173], [5.976, 0.044, 9.237], [9.906, 6.648, 14.256], [7.375, 9.822, 9.655], [3.338, 5.309, 11.253], [6.797, 8.0, 7.562], [0.482, 3.41, 9.423], [1.538, 8.068, 5.974], [9.853, 0.628, 8.242], [2.889, 5.972, 6.303], [6.051, 10.086, 6.121], [1.456, 7.856, 12.021], [1.102, 1.938, 9.738], [4.785, 4.361, 5.398], [5.673, 10.303, 12.982], [1.194, 4.601, 10.246], [0.6, 2.815, 13.61], [0.336, 0.531, 9.51], [9.567, 6.902, 5.754], [7.706, 6.503, 12.654], [8.322, 10.147, 10.944], [7.443, 7.401, 11.332], [9.976, 4.324, 5.722], [4.895, 9.647, 8.443], [7.15, 6.618, 8.355], [6.222, 2.207, 5.561], [8.198, 4.803, 14.747], [0.883, 7.731, 10.524], [7.487, 4.775, 5.289], [0.604, 3.731, 7.847], [3.409, 4.463, 6.281], [5.507, 8.925, 7.124], [6.265, 3.812, 5.847], [5.916, 3.724, 11.549], [3.073, 8.13, 11.83], [0.049, 7.833, 8.144], [9.489, 3.374, 10.062], [2.859, 7.511, 6.743], [5.512, 4.975, 12.518], [9.984, 9.557, 6.143], [9.853, 0.08, 10.706], [9.77, 0.587, 6.636], [8.636, 3.492, 22.446], [1.643, 8.743, 22.453], [6.886, 10.157, 22.932], [3.386, 1.097, 24.461], [6.91, 0.803, 17.619], [3.341, 0.711, 19.096], [1.665, 3.284, 20.347], [5.138, 2.244, 24.034], [4.852, 4.124, 15.812], [8.924, 4.458, 18.752], [3.392, 8.788, 24.412], [0.06, 0.752, 18.997], [0.231, 3.78, 14.893], [1.639, 6.021, 22.644], [6.889, 6.348, 24.456], [3.285, 7.391, 20.59], [6.888, 4.907, 22.93], [1.639, 3.494, 22.449], [10.382, 7.407, 20.535], [5.141, 3.49, 22.448], [3.388, 10.156, 22.935], [8.391, 7.014, 19.071], [8.638, 8.741, 22.45], [6.937, 5.588, 18.71], [-0.11, 6.348, 24.458], [5.137, 0.77, 22.646], [6.888, 1.098, 24.456], [7.867, 2.155, 15.638], [-0.077, 5.898, 19.081], [6.958, 4.735, 20.695], [8.637, 2.245, 24.032], [3.39, 3.539, 24.406], [5.481, 6.914, 19.423], [1.64, 7.492, 24.036], [1.639, 0.771, 22.645], [-0.112, 1.099, 24.459], [3.39, 6.346, 24.457], [10.267, 2.15, 20.39], [3.285, 9.75, 13.923], [3.418, 4.578, 20.843], [-0.112, 10.158, 22.934], [3.389, 4.907, 22.93], [8.728, 8.684, 20.185], [4.35, 8.176, 16.13], [5.191, 3.142, 20.288], [3.488, 5.861, 19.257], [6.964, 2.194, 20.243], [-0.088, 4.685, 20.814], [3.216, 5.97, 14.474], [5.139, 7.493, 24.032], [1.638, 2.244, 24.034], [-0.112, 8.789, 24.41], [5.001, 8.62, 20.276], [3.357, 9.973, 20.821], [9.629, 1.856, 17.518], [8.638, 0.768, 22.644], [1.57, 8.525, 20.382], [5.137, 8.742, 22.447], [8.988, 3.79, 16.356], [6.875, 9.397, 20.652], [5.139, 6.019, 22.642], [9.601, 4.925, 12.325], [6.886, 8.79, 24.406], [5.305, 7.514, 13.911], [6.888, 3.541, 24.408], [3.45, 2.085, 20.619], [-0.115, 3.54, 24.405], [-0.112, 4.908, 22.931], [8.639, 7.493, 24.035], [8.639, 6.02, 22.644], [-0.108, 9.964, 20.756], [8.575, 3.307, 20.4], [4.358, 6.66, 12.393], [0.93, 6.035, 15.262], [1.186, 1.4, 14.085], [7.585, 0.879, 11.703], [3.312, 6.254, 17.247], [1.403, 7.93, 15.743], [0.841, 8.889, 13.042], [8.336, 0.3, 16.556], [4.769, 1.96, 18.43], [4.26, 9.399, 18.546], [6.777, 9.573, 15.515], [4.951, 9.819, 14.852], [10.374, 5.494, 16.889], [5.806, 2.567, 16.761], [2.647, 8.481, 17.276], [5.042, 1.273, 15.456], [1.694, 4.737, 18.992], [1.627, 9.856, 18.783], [4.802, 6.106, 15.751], [7.505, 3.636, 11.582], [1.334, 10.018, 14.686], [6.326, 6.435, 16.877], [9.871, 10.183, 15.597], [1.566, 7.293, 18.691], [7.167, 4.017, 17.261], [2.541, 10.257, 16.339], [9.1, 9.827, 18.499], [5.047, 4.516, 18.8]]}, "run_times": ["melt and quench of 2 cells with the learned potential PET-MAD, 64 runs (172 atoms): 4,223 to 6,069 s each on 4 vCPUs (AMD EPYC).", "r²SCAN relaxation, 127 runs (172 atoms): 439 to 5,403 s each on 16 vCPUs (AMD EPYC, Intel Xeon).", "HSE06 single point, 4 runs (172 atoms): 706 to 1,193 s each on 16 vCPUs (AMD EPYC, Intel Xeon)."]}